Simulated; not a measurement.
{"material": "amorphous SiO₂/largely crystalline HfO₂ with an oxide layer of 75% Gd and 25% Ge", "family": "dipole layers between amorphous silica and largely crystalline hafnia", "design": {"dopant": "Ge", "codopant": "Gd", "share": 75}, "added_cations_1e14_per_cm2": {"Gd": 5.44, "Ge": 1.81}, "method": "Learned potentials made this structure. NEP89 quenched the two films, and PET-MAD relaxed them, and then, with every mass set to 25 u, melted the middle of the stack at 5000 K, held it at 3200 K for 4.5 ps, cooled it to 1400 K in 9 ps and then to 100 K, and relaxed it. r²SCAN in VASP at 420 eV (PAW, Γ point, dipole correction) then relaxed it for up to 12 steps, towards 0.12 eV/Å. Atoms tagged 0 stayed where the potentials put them, and those tagged 2 moved as one body. A threshold shift is the vacuum step of a blank, which is the same stack with a layer of HfO₂, less this stack's. The learned potential is poor for open 4f shells, so it melted Y in place of Gd, and only the DFT relaxation tells the two apart. There Gd is trivalent, with its 4f electrons held in the core, so their levels are left out of the gap. Our DFT code has no PAW file of Eu, Gd or Yb with 4f in the core, so VASP calculated these cells. The undoped ones are our DFT code's.", "check_against_measurements": "This method missed its check: for six elements, differences between mean shifts were 0.32 V off, where 0.25 was allowed and predicting no change gives 0.44. That supports a large change's direction, and not its size. The other quantities are unchecked. Measured with Gd alone, in other stacks: about −0.35 V from a cap of unknown dose, though +0.11 V without the gate's silicon overlayer (Caraveo-Frescas et al., Applied Physics Letters, 2012). No measured shift was compared for Ge.", "limits": "There is no silicon channel, gate metal or fixed charge, and the layer was put at the interface by hand. The potentials have no explicit long-range electrostatics. PET-MAD's energies favour large dipoles more than r²SCAN's do, so it probably exaggerates differences between layers. The slab's free faces can set its gap. The melt's height is fixed by an assumed volume for each oxide, which the added thickness mostly repeats.", "note": "This is one small glass. Its step scatters from glass to glass by 0.6 to 1.2 V, depending on the layer, so only the mean of many is a prediction. A state's shares are of its weight inside VASP's PAW spheres, and another division would give other shares.", "zero_of_the_shifts": "The blank only adds HfO₂ to HfO₂, which should shift nothing, yet its vacuum step lies 0.26 ± 0.05 V from that of the stack with no layer, for an unknown cause. So the zero of these shifts is unsure by about that much, and those from the blank were mostly more negative than the measured ones.", "threshold_shift_of_all_cells_V": {"mean": -0.382, "standard_error": 0.074, "cells": 127, "mean_from_the_stack_with_no_layer": -0.122}, "r2SCAN": {"vacuum_step_hafnia_less_silica_eV": -1.415, "slab_gap_eV": 4.097, "highest_filled_state_shares": {"O": 0.93, "Si": 0.0, "Hf": 0.05, "Gd": 0.01, "Ge": 0.0}, "lowest_empty_state_shares": {"O": 0.13, "Si": 0.0, "Hf": 0.86, "Gd": 0.0, "Ge": 0.01}, "threshold_shift_V": -0.265, "largest_force_left_eV_per_angstrom": 0.244, "dopants": {"Gd": {"effective_coordination_number": 4.74, "oxygen_bond_angstrom": 2.234, "share_of_its_oxygens_on_Si": 0.5, "share_of_its_oxygens_on_Hf": 0.71}, "Ge": {"effective_coordination_number": 4.4, "oxygen_bond_angstrom": 1.823, "share_of_its_oxygens_on_Si": 0.0, "share_of_its_oxygens_on_Hf": 0.89}}, "Si_O_Si_bridges": 40, "oxygens_on_one_Si": 16, "O_O_bonds": 0}, "structure_from_the_learned_potentials": {"cell_angstrom": [10.5, 10.5, 29.0], "elements": "O O Si O O Si O Si Si O O O Si O O O O O O O O O O Si O O O O O Si Si O Si Si O O O O Si O O O O Si Si O Si Si Si O O Si Si O Si O O O Si O O O Si O Si O O Si O O O Si O O Hf O O O Hf O Hf O O O O O O Hf O O Hf O O O O O Hf O Hf O Hf O Hf O Hf Hf O Hf Hf Hf O Hf O O Hf O O Hf O Hf O Hf O O O O O O O O Hf Hf O Hf O O O O Hf O Hf O O O O O O Gd O Ge O O O Gd O Gd O O Gd Gd Ge O O O Gd", "tags": "101110010000011110111100011001100101111000100010100000101101001000011010121221211211122112111121122211222212222121212122112212211112111222211212111111111111111111111", "positions_angstrom": [[8.368, 7.998, 17.118], [4.267, 9.809, 8.648], [2.148, 1.513, 11.465], [8.798, 3.4, 11.282], [0.534, 1.832, 11.437], [1.011, 0.326, 6.6], [6.202, 9.382, 6.727], [7.569, 0.17, 11.997], [4.406, 6.244, 7.069], [1.91, 1.123, 5.499], [3.037, 5.492, 7.46], [6.726, 3.792, 5.04], [10.164, 8.204, 6.488], [1.151, 6.444, 9.81], [6.32, 10.037, 12.711], [2.255, 0.104, 12.346], [5.671, 2.102, 17.8], [7.624, 4.59, 7.458], [2.366, 9.075, 10.242], [3.794, 8.306, 12.486], [6.463, 8.72, 15.293], [2.742, 1.126, 10.008], [8.337, 10.475, 7.718], [10.288, 6.881, 9.029], [7.386, 8.302, 8.766], [1.856, 3.972, 9.215], [8.375, 9.596, 11.015], [5.408, 3.419, 7.321], [9.9, 5.67, 8.023], [2.516, 8.965, 11.862], [8.152, 5.352, 14.723], [10.489, 1.35, 7.306], [3.357, 1.663, 6.026], [1.66, 5.041, 10.414], [8.288, 2.269, 6.386], [0.585, 4.531, 11.553], [0.371, 6.175, 18.268], [2.991, 5.235, 11.315], [7.887, 8.139, 10.337], [9.252, 4.658, 5.536], [2.946, 2.609, 7.307], [0.332, 9.541, 5.874], [1.152, 8.319, 12.474], [2.288, 4.052, 7.635], [7.985, 3.82, 6.067], [8.599, 2.178, 9.022], [7.745, 2.695, 10.286], [4.647, 9.438, 7.106], [2.794, 10.213, 9.176], [0.233, 6.815, 5.853], [1.908, 10.267, 7.825], [6.268, 4.406, 8.311], [8.918, 1.454, 7.624], [4.84, 5.424, 5.703], [10.23, 3.195, 12.001], [10.433, 8.205, 8.102], [4.939, 4.118, 12.8], [6.596, 3.735, 9.746], [7.622, 9.087, 7.381], [9.225, 7.195, 10.196], [4.16, 0.255, 6.253], [5.475, 5.844, 8.278], [4.293, 2.698, 17.157], [4.175, 7.852, 6.859], [10.364, 5.351, 6.491], [8.543, 8.26, 6.328], [1.026, 4.237, 6.634], [3.375, 4.273, 12.603], [10.159, 8.673, 14.832], [4.233, 2.712, 5.109], [7.097, 1.463, 11.099], [5.255, 3.833, 5.725], [3.153, 2.91, 18.236], [6.601, 0.743, 23.9], [6.575, 2.378, 19.676], [6.604, 4.242, 23.91], [1.35, 0.74, 23.901], [10.35, 0.538, 20.205], [2.645, 9.483, 23.532], [5.426, 9.012, 17.993], [6.665, 6.107, 19.882], [9.371, 2.49, 22.141], [5.585, 0.743, 20.345], [1.038, 1.363, 18.149], [0.467, 4.092, 19.878], [9.042, 7.742, 23.953], [6.649, 5.989, 21.948], [2.827, 5.521, 16.187], [5.914, 4.201, 20.157], [6.646, 9.492, 21.943], [1.735, 5.778, 19.798], [9.661, 2.488, 16.709], [2.885, 8.555, 18.89], [5.305, 7.692, 20.348], [6.65, 2.499, 21.946], [8.214, 5.51, 16.358], [8.912, 1.96, 14.852], [1.398, 5.986, 21.948], [2.648, 2.486, 23.534], [6.602, 7.744, 23.902], [6.373, 9.411, 19.808], [3.571, 1.698, 16.054], [7.897, 9.489, 23.527], [4.118, 9.485, 22.141], [10.484, 0.74, 22.427], [7.898, 2.488, 23.531], [7.847, 8.011, 19.96], [7.898, 5.989, 23.534], [2.646, 5.984, 23.536], [10.483, 7.739, 22.428], [3.791, 7.736, 23.959], [1.521, 2.076, 16.359], [3.796, 4.235, 23.96], [8.437, 5.703, 19.119], [5.232, 7.737, 22.431], [0.42, 7.797, 20.308], [4.12, 5.987, 22.148], [9.449, 1.011, 18.39], [1.349, 7.736, 23.904], [10.486, 4.24, 22.431], [4.363, 7.12, 16.273], [1.535, 9.764, 19.773], [9.042, 0.737, 23.952], [9.369, 9.49, 22.135], [9.301, 5.986, 13.864], [3.79, 0.731, 23.954], [1.4, 2.496, 21.947], [3.084, 6.067, 18.236], [2.925, 4.318, 20.417], [2.678, 0.738, 20.244], [6.568, 7.06, 16.34], [5.237, 4.239, 22.435], [6.629, 6.057, 14.519], [2.058, 2.619, 19.9], [0.524, 1.003, 14.985], [4.122, 2.489, 22.147], [1.396, 9.487, 21.945], [9.045, 4.238, 23.954], [5.231, 0.737, 22.429], [10.376, 9.314, 17.991], [9.486, 7.496, 18.895], [1.353, 4.239, 23.909], [8.466, 2.652, 19.089], [9.37, 5.989, 22.144], [1.575, 6.783, 15.577], [10.147, 3.046, 13.575], [4.592, 4.064, 16.284], [5.826, 8.028, 13.104], [2.666, 4.923, 13.939], [9.549, 9.09, 16.362], [7.894, 3.769, 14.472], [7.574, 0.166, 18.694], [6.83, 7.484, 11.313], [0.165, 10.157, 13.312], [1.405, 4.04, 16.484], [6.467, 0.024, 16.554], [5.773, 6.465, 18.149], [2.84, 2.74, 12.221], [5.774, 3.367, 14.541], [0.844, 6.461, 13.672], [4.17, 7.589, 18.063], [8.753, 0.17, 16.34], [6.885, 1.577, 15.113], [8.718, 0.65, 13.122], [9.676, 4.393, 17.863]]}, "structure_after_r2SCAN": {"cell_angstrom": [10.5, 10.5, 29.0], "elements": "O O Si O O Si O Si Si O O O Si O O O O O O O O O O Si O O O O O Si Si O Si Si O O O O Si O O O O Si Si O Si Si Si O O Si Si O Si O O O Si O O O Si O Si O O Si O O O Si O O Hf O O O Hf O Hf O O O O O O Hf O O Hf O O O O O Hf O Hf O Hf O Hf O Hf Hf O Hf Hf Hf O Hf O O Hf O O Hf O Hf O Hf O O O O O O O O Hf Hf O Hf O O O O Hf O Hf O O O O O O Gd O Ge O O O Gd O Gd O O Gd Gd Ge O O O Gd", "tags": "101110010000011110111100011001100101111000100010100000101101001000011010121221211211122112111121122211222212222121212122112212211112111222211212111111111111111111111", "positions_angstrom": [[7.988, 7.873, 16.914], [4.267, 9.809, 8.648], [2.01, 1.414, 11.461], [8.652, 3.288, 11.32], [0.392, 1.751, 11.413], [1.011, 0.326, 6.6], [6.202, 9.382, 6.727], [7.352, 0.095, 11.861], [4.406, 6.244, 7.069], [1.91, 1.123, 5.499], [3.037, 5.492, 7.46], [6.726, 3.792, 5.04], [10.164, 8.204, 6.488], [1.14, 6.419, 9.802], [6.089, 9.918, 12.5], [2.075, -0.021, 12.291], [5.301, 1.924, 17.585], [7.624, 4.59, 7.458], [2.294, 9.016, 10.154], [3.53, 8.112, 12.413], [6.129, 8.554, 15.074], [2.676, 1.083, 10.023], [8.337, 10.475, 7.718], [10.288, 6.881, 9.029], [7.386, 8.302, 8.766], [1.793, 3.926, 9.185], [8.313, 9.498, 11.042], [5.408, 3.419, 7.321], [9.9, 5.67, 8.023], [2.31, 8.852, 11.77], [7.831, 5.262, 14.53], [10.489, 1.35, 7.306], [3.357, 1.663, 6.026], [1.57, 4.982, 10.377], [8.288, 2.269, 6.386], [0.449, 4.465, 11.476], [-0.019, 6.017, 18.068], [2.888, 5.148, 11.282], [7.852, 8.053, 10.316], [9.252, 4.658, 5.536], [2.946, 2.609, 7.307], [0.332, 9.541, 5.874], [0.906, 8.214, 12.279], [2.288, 4.052, 7.635], [7.985, 3.82, 6.067], [8.599, 2.178, 9.022], [7.656, 2.632, 10.245], [4.647, 9.438, 7.106], [2.782, 10.192, 9.167], [0.233, 6.815, 5.853], [1.908, 10.267, 7.825], [6.268, 4.406, 8.311], [8.918, 1.454, 7.624], [4.84, 5.424, 5.703], [10.11, 3.126, 11.982], [10.433, 8.205, 8.102], [4.814, 3.943, 12.642], [6.556, 3.718, 9.733], [7.622, 9.087, 7.381], [9.219, 7.161, 10.194], [4.16, 0.255, 6.253], [5.475, 5.844, 8.278], [3.913, 2.538, 16.979], [4.175, 7.852, 6.859], [10.364, 5.351, 6.491], [8.543, 8.26, 6.328], [1.026, 4.237, 6.634], [3.253, 4.165, 12.542], [9.78, 8.546, 14.591], [4.233, 2.712, 5.109], [6.942, 1.34, 10.888], [5.255, 3.833, 5.725], [2.744, 2.589, 18.042], [6.143, 0.528, 23.633], [6.179, 2.159, 19.455], [6.146, 4.027, 23.643], [0.892, 0.525, 23.634], [9.938, 0.367, 19.98], [2.187, 9.268, 23.265], [5.086, 8.794, 17.748], [6.259, 5.893, 19.637], [8.913, 2.275, 21.874], [5.165, 0.528, 20.093], [0.64, 1.16, 17.948], [0.037, 3.889, 19.66], [8.585, 7.527, 23.686], [6.191, 5.774, 21.681], [2.476, 5.388, 16.003], [5.515, 3.987, 19.891], [6.188, 9.277, 21.676], [1.322, 5.542, 19.583], [9.348, 2.299, 16.537], [2.498, 8.447, 18.624], [4.869, 7.489, 20.075], [6.192, 2.284, 21.679], [7.871, 5.42, 16.163], [8.651, 1.871, 14.683], [0.94, 5.771, 21.681], [2.19, 2.271, 23.267], [6.144, 7.528, 23.635], [5.98, 9.215, 19.565], [3.242, 1.609, 15.784], [7.439, 9.274, 23.26], [3.66, 9.27, 21.874], [10.026, 0.525, 22.16], [7.44, 2.273, 23.264], [7.43, 7.808, 19.728], [7.44, 5.774, 23.266], [2.189, 5.769, 23.269], [10.025, 7.524, 22.16], [3.333, 7.521, 23.692], [1.195, 1.918, 16.188], [3.338, 4.02, 23.693], [8.036, 5.524, 18.919], [4.774, 7.522, 22.164], [-0.014, 7.617, 20.075], [3.662, 5.772, 21.881], [9.054, 0.846, 18.176], [0.892, 7.521, 23.636], [10.029, 4.025, 22.164], [3.97, 6.971, 16.073], [1.113, 9.55, 19.52], [8.584, 0.522, 23.685], [8.911, 9.275, 21.868], [8.922, 5.962, 13.648], [3.332, 0.516, 23.687], [0.942, 2.281, 21.68], [2.703, 5.917, 18.079], [2.489, 4.074, 20.156], [2.235, 0.514, 20.053], [6.187, 6.924, 16.16], [4.779, 4.024, 22.168], [6.261, 5.871, 14.365], [1.603, 2.36, 19.678], [0.199, 0.853, 14.807], [3.665, 2.274, 21.88], [0.938, 9.272, 21.678], [8.588, 4.022, 23.687], [4.774, 0.522, 22.162], [10.019, 9.124, 17.795], [9.073, 7.307, 18.671], [0.895, 4.024, 23.642], [8.056, 2.459, 18.865], [8.912, 5.774, 21.877], [1.167, 6.603, 15.399], [10.028, 3.048, 13.562], [4.224, 3.968, 16.238], [5.586, 7.863, 12.924], [2.563, 4.823, 13.876], [9.218, 8.931, 16.154], [7.673, 3.666, 14.294], [7.187, -0.012, 18.49], [6.778, 7.338, 11.216], [-0.14, 10.041, 13.085], [1.103, 3.871, 16.343], [6.109, -0.113, 16.313], [5.4, 6.254, 17.913], [2.641, 2.653, 12.243], [5.508, 3.316, 14.514], [0.513, 6.336, 13.454], [3.788, 7.418, 17.88], [8.424, 0.017, 16.15], [6.633, 1.486, 14.931], [8.441, 0.664, 12.979], [9.292, 4.219, 17.655]]}, "run_times": ["melt and quench of 2 cells with the learned potential PET-MAD, 64 runs (165 atoms): 3,140 to 6,475 s each on 4 vCPUs (AMD EPYC, Intel Xeon).", "r²SCAN relaxation in VASP, 128 runs (165 atoms): 1,196 to 7,557 s each on 16 vCPUs (AMD EPYC, Intel Xeon).", "HSE06 single point in VASP, 4 runs (165 atoms): 1,632 to 2,377 s each on 16 vCPUs (AMD EPYC)."]}